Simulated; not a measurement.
{"formula": "C20H15NO3", "space_group": "P-1", "property": "orbital make-up of the electronic states", "method": {"name": "r²SCAN+rVV10, with Löwdin's projections of the states", "program": "our DFT code", "known_error": "In our tests on 61 crystals, our DFT code and VASP agreed within 0.05 eV on a centre and 1 point on a share nine times in ten, but another choice of orbitals often changes a share by 10 to 60% of itself, and typically moves a centre by 0.1 eV, or by 0.3 for an early metal's d and 0.7 for a metal's p."}, "notes": ["Our DFT code projects the states on free atoms' orbitals, made orthogonal by Löwdin's method, and our own script averages over energy, so counts and shares are approximate.", "A shell's centre is the mean energy of the middle 80% of its filled states, over all its element's atoms, and its marks are the means around their 10% and 90% points. Its count includes its share of the bonds, so a formally empty shell has one too.", "Energies are from the valence-band top, and states are counted down to −12 eV. A shell may have gaps between its marks, so its centre is a mean and needn't be a level. Weight in a distant band can pull a mark far out, and the centre too.", "The shares of the highest filled and the lowest empty state are means over any states that are degenerate with them. Those within 0.3 eV can differ, since a flatter band nearby can outweigh that state.", "The rest of the states lies in shells that aren't named, such as most elements' outer s, or in no orbital, as between the atoms.", "The remaining notes are on the crystal's structure and ground state.", "In a crystal of molecules, the gap in r²SCAN+rVV10 was typically 35 to 45% narrower than by G₀W₀ in our tests."], "caution": "Some of these results are doubtful; see the notes after them.", "values": {"filled_shells": {"C 2p": {"electrons_per_atom": 2.8, "centre_eV": -5.13, "lower_mark_eV": -9.8, "upper_mark_eV": -1.2}, "H 1s": {"electrons_per_atom": 0.7, "centre_eV": -6.25, "lower_mark_eV": -10.2, "upper_mark_eV": -3.5}, "O 2p": {"electrons_per_atom": 4.6, "centre_eV": -4.73, "lower_mark_eV": -9.1, "upper_mark_eV": -1.7}, "N 2p": {"electrons_per_atom": 3.6, "centre_eV": -4.27, "lower_mark_eV": -9.7, "upper_mark_eV": -1.0}}, "shares_within_0.3_eV_of_the_valence_band_top_percent": {"C 2p": 85, "N 2p": 13, "O 2p": 1, "the rest": 1}, "shares_within_0.3_eV_of_the_conduction_band_bottom_percent": {"C 2p": 83, "N 2p": 14, "the rest": 3}, "shares_of_the_highest_filled_state_percent": {"C 2p": 85, "N 2p": 14, "the rest": 1}, "shares_of_the_lowest_empty_state_percent": {"C 2p": 87, "N 2p": 10, "the rest": 3}}, "structure": {"cell": {"a": 6.837, "b": 9.074, "c": 12.739, "alpha": 73.58, "beta": 76.69, "gamma": 78.61}, "sites": [["C", "2i", 0.0408, 0.1793, 0.3244], ["C", "2i", 0.0373, 0.7443, 0.501], ["C", "2i", 0.0858, 0.8165, 0.5732], ["C", "2i", 0.1402, 0.3228, 0.4674], ["C", "2i", 0.1869, 0.4764, 0.8339], ["C", "2i", 0.2196, 0.2461, 0.2935], ["C", "2i", 0.1903, 0.4152, 0.7426], ["C", "2i", 0.2015, 0.381, 0.9371], ["C", "2i", 0.2075, 0.2585, 0.7566], ["C", "2i", 0.2207, 0.2179, 0.9545], ["C", "2i", 0.2232, 0.1556, 0.8623], ["C", "2i", 0.2441, -0.005, 0.8804], ["C", "2i", 0.2582, 0.9715, 0.0732], ["C", "2i", 0.2683, 0.3175, 0.3665], ["C", "2i", 0.2611, 0.8995, 0.9857], ["C", "2i", 0.2804, 0.8755, 0.1802], ["C", "2i", 0.2702, 0.893, 0.5429], ["C", "2i", 0.2847, 0.7352, 0.0091], ["C", "2i", 0.3009, 0.7177, 0.1992], ["C", "2i", 0.3034, 0.6462, 0.1134], ["H", "2i", 0.0002, 0.1223, 0.27], ["H", "2i", 0.1352, 0.743, 0.4214], ["H", "2i", 0.1798, 0.3799, 0.5221], ["H", "2i", 0.1713, 0.6012, 0.8208], ["H", "2i", 0.1761, 0.4947, 0.6624], ["H", "2i", 0.1987, 0.4271, 1.0073], ["H", "2i", 0.2087, 0.2087, 0.6884], ["H", "2i", 0.251, 0.9445, 0.8116], ["H", "2i", 0.2837, 0.929, 0.2458], ["H", "2i", 0.2919, 0.6827, 0.9415], ["H", "2i", 0.3194, 0.6451, 0.2809], ["H", "2i", 0.2956, 0.1973, 0.1472], ["H", "2i", 0.3235, 0.5206, 0.131], ["H", "2i", 0.4086, 0.3675, 0.3421], ["H", "2i", 0.4989, 0.9473, 0.4286], ["O", "2i", 0.3148, 0.9576, 0.6057], ["O", "2i", 0.3486, 0.2448, 0.1972], ["O", "2i", 0.3816, 0.8865, 0.4448], ["N", "2i", 0.2385, 0.1264, 0.0561]], "relaxed_in": "r²SCAN+rVV10", "starting_structure": "a measured one from the Crystallography Open Database"}, "ground_state": {"method": "r²SCAN+rVV10", "program": "our DFT code", "energy_above_hull_meV_per_atom": 175, "magnetic_order": "none"}, "notes_on_the_results": {"notes": ["What a shell has below the lowest energy that is counted, as in the 2s bands of N, O and F, is left out, so its count can be short. That limit may run through a band here, so the marks and centres of H 1s may depend on it.", "The remaining notes are on the crystal's structure and ground state.", "Its volume ends 7% smaller than in the measured structure from which it began. The calculation leaves out thermal and zero-point expansion."]}, "run_times": {"this_property": ["Our DFT code, r²SCAN+rVV10 single point with density of states (78 atoms, 36 k-points, 315-point k-mesh for the density of states): 6.8 min on 16 vCPUs (Intel Xeon)."]}}